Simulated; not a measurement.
{"formula": "Ti8GeSi7", "space_group": "P-1", "property": "orbital make-up of the electronic states", "method": {"name": "r²SCAN, with Löwdin's projections of the states", "program": "our DFT code", "known_error": "In our tests on 61 crystals, our DFT code and VASP agreed within 0.05 eV on a centre and 1 point on a share nine times in ten, but another choice of orbitals often changes a share by 10 to 60% of itself, and typically moves a centre by 0.1 eV, or by 0.3 for an early metal's d and 0.7 for a metal's p."}, "notes": ["Our DFT code projects the states on free atoms' orbitals, made orthogonal by Löwdin's method, and our own script averages over energy, so counts and shares are approximate.", "A shell's centre is the mean energy of the middle 80% of its filled states, over all its element's atoms, and its marks are the means around their 10% and 90% points. Its count includes its share of the bonds, so a formally empty shell has one too.", "Energies are from the Fermi level, and states are counted down to −17 eV. A shell may have gaps between its marks, so its centre is a mean and needn't be a level. Weight in a distant band can pull a mark far out, and the centre too.", "Densities of states are of both spins, and are converged to about 5%, except beside narrow peaks and in dips. Those at the Fermi level are averaged over about 0.1 eV, so beside a steep edge they take in its tail.", "The rest of the states lies in shells that aren't named, such as most elements' outer s, or in no orbital, as between the atoms. Most metals' empty p shells aren't projected on, so their neighbours' counts and shares take in part of that weight."], "values": {"filled_shells": {"Ti 3d": {"electrons_per_atom": 3.1, "centre_eV": -1.99, "lower_mark_eV": -5.5, "upper_mark_eV": -0.5}, "Ge 4s": {"electrons_per_atom": 1.3, "centre_eV": -9.76, "lower_mark_eV": -12.0, "upper_mark_eV": -5.3}, "Ge 4p": {"electrons_per_atom": 3.0, "centre_eV": -4.02, "lower_mark_eV": -8.0, "upper_mark_eV": -1.7}, "Si 3p": {"electrons_per_atom": 3.0, "centre_eV": -3.97, "lower_mark_eV": -8.1, "upper_mark_eV": -1.7}}, "states_at_the_fermi_level_per_eV_per_atom": 0.24, "mean_states_per_eV_per_atom_in_ranges_from_the_fermi_level": {"−1.5 to 0 eV": 0.54, "−0.3 to 0 eV": 0.3, "0 to 0.3 eV": 0.32, "0 to 1.5 eV": 0.7}, "shares_at_the_fermi_level_percent": {"Ti 3d": 85, "Si 3p": 8, "Ge 4p": 1, "the rest": 6}, "states_at_the_fermi_level_per_eV_per_atom_of_its_element": {"Ti 3d": 0.41, "Ge 4s": 0.003, "Ge 4p": 0.045, "Si 3p": 0.042}}, "structure": {"cell": {"a": 8.227, "b": 8.233, "c": 8.837, "alpha": 110.16, "beta": 110.12, "gamma": 105.11}, "sites": [["Ti", "2i", 0.0361, 0.2114, 0.3754], ["Ti", "2i", 0.0871, 0.405, 0.1279], ["Ti", "2i", 0.1625, 0.8411, 0.3771], ["Ti", "2i", 0.2143, 0.0393, 0.1246], ["Ti", "2i", 0.2862, 0.4585, 0.872], ["Ti", "2i", 0.3359, 0.6592, 0.6243], ["Ti", "2i", 0.4129, 0.0894, 0.8751], ["Ti", "2i", 0.4608, 0.2888, 0.6227], ["Ge", "2i", 0.2594, 0.7118, 0.1248], ["Si", "2i", 0.0121, 0.4679, 0.625], ["Si", "2i", 0.0934, 0.1368, 0.8748], ["Si", "2i", 0.1565, 0.112, 0.625], ["Si", "2i", 0.2382, 0.7831, 0.8725], ["Si", "2i", 0.344, 0.3869, 0.3751], ["Si", "2i", 0.4068, 0.3622, 0.1249], ["Si", "2i", 0.49, 0.0353, 0.3773]], "relaxed_in": "r²SCAN", "starting_structure": "an ordered model of a disordered alloy, made by putting other elements into a structure from the Materials Project or the Crystallography Open Database and relaxing it with the learned potential PET-OMat"}, "ground_state": {"method": "r²SCAN", "program": "our DFT code", "energy_above_hull_meV_per_atom": 8, "magnetic_order": "none"}, "notes_on_the_results": {"notes": ["Within 1.5 eV of the Fermi level the density of states, per eV and atom and averaged over about 0.1 eV, is highest (1.24) at +1.45 eV. Within 1.5 eV of the Fermi level it is lowest (0.23) at −0.05 eV."]}, "run_times": {"this_property": ["Our DFT code, r²SCAN single point with density of states (32 atoms, 5×5×5 k-mesh, 900-point k-mesh for the density of states): 4.5 min on 16 vCPUs (AMD EPYC)."]}}